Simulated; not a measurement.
{"formula": "CeCoGe2", "space_group": "Cmcm", "property": "phonon-limited electrical resistivity", "method": {"name": "An attempt at harmonic phonons and their coupling to each spin's electrons by linear response in PBEsol, without spin–orbit coupling", "program": "dft", "known_error": "It leaves out magnons and disorder of the spins, and in our tests it gave 0.24 to 0.79 times the measured resistivities of seven magnets that are ordered at 300 K, and Fe's current a polarisation of 21%, against 77% measured in a film (arXiv:2412.20531), but no crystal in those tests has f electrons among its bands."}, "notes": ["It's in PBEsol since we don't run r²SCAN's linear response on magnets.", "The remaining notes are on the crystal's structure and ground state.", "r²SCAN leaves the 4f electron of trivalent Ce at the Fermi level, which can make an insulator a metal. A partly filled 4f shell has several states in r²SCAN, and a calculation can end in one that is up to 0.1 eV per atom above the lowest.", "r²SCAN can give a metal moments that are too large, or that the real one lacks, and can choose the wrong order."], "caution": "The crystal's structure or ground state is in some doubt; see the notes after the results.", "values": {"resistivity_300K_microohm_cm": null}, "structure": {"cell": {"a": 4.22, "b": 16.799, "c": 4.18}, "sites": [["Ce", "4c", 0, 0.1103, 0.25], ["Co", "4c", 0, 0.3197, 0.25], ["Ge", "4c", 0, 0.4564, 0.25], ["Ge", "4c", 0, 0.7501, 0.25]], "relaxed_in": "r²SCAN", "starting_structure": "a calculated one from the Materials Project"}, "ground_state": {"method": "r²SCAN", "program": "dft", "energy_above_hull_meV_per_atom": 0, "magnetic_order": "antiferromagnetic"}, "notes_on_the_results": {"notes": ["No value is given. PBEsol loses its moments, so the response would be of another state than the ground state's. Either state may be the real one. PBEsol treats the f electrons of Ce as ordinary band electrons, which is wrong where they are nearly localised.", "The remaining notes are on the crystal's structure and ground state.", "In its magnetic order, a distortion strains the crystal by up to 0.3% and shifts atoms by up to 0.02 Å, which is averaged out in the structure that is given."]}, "run_times": {"this_property": ["PBEsol single point (16 atoms, 36 k-points, spin-polarised): 27 s on 4 vCPUs (Intel Xeon).", "PBEsol single point (16 atoms, 360 k-points, spin-polarised): 60 s on 16 vCPUs (Intel Xeon).", "PBEsol relaxation, 2 runs (16 atoms): 35 s (360 k-points, 3 steps) and 49 s (160 k-points, spin-polarised, 10 steps) on 16 vCPUs (Intel Xeon).", "Together these used 40 vCPU-minutes."]}}